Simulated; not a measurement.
{"formula": "AgTiF6", "space_group": "C2/m", "property": "relaxed structure and formation energy", "method": {"name": "r²SCAN+rVV10", "program": "dft", "known_error": "On layered crystals in our tests, it missed measured formation enthalpies by 0.08 eV per atom and volumes by 1.9% on average; but in 131 F-rich crystals, r²SCAN+rVV10, mostly without a U, made every volume smaller than the measured one, by 6% on average. Its competing phases and elements may have used one too. Put on one zero, their energies agreed within 0.13 meV per atom in nine of ten, but about one magnetic run in fifty ended in another state."}, "notes": ["The hull is built from a list of measured and predicted phases of these elements, in the same method. Most of those were relaxed by a learned potential and then loosely by DFT, which in a few left the potential's cell as it was.", "In our tests the cohesive energies of 22 transition metals missed by 0.4 eV per atom on average, and a compound carries its elements' errors in proportion.", "A label such as F1 counts that element's sites, in the structure's order.", "The formation energy is relative to fcc Ag, ω-Ti (lower in r²SCAN+rVV10 than its usual form) and F₂ molecules.", "Its gap is called direct or indirect in the zone of the magnetic cell, which is twice as large as the crystal's primitive cell and folds its bands.", "Without a U, the gap in r²SCAN+rVV10 of a compound with moments on an open d shell can be several times too narrow.", "r²SCAN+rVV10 can choose the wrong magnetic order, or give one to a crystal that really has none."], "structure": {"cell": {"a": 8.528, "b": 5.664, "c": 5.111, "beta": 117.34}, "sites": [["Ag", "2a", 0, 0, 0], ["Ti", "2d", 0, 0.5, 0.5], ["F", "4i", 0.2787, 0, 0.474], ["F", "8j", 0.0759, 0.2642, 0.795]], "relaxed_in": "r²SCAN+rVV10", "before_relaxation": {"source": "a calculated one from the Alexandria database", "space_group": "C2/m", "cell": {"a": 8.61, "b": 5.774, "c": 5.26, "beta": 115.5}, "sites": [["Ag", "2a", 0, 0, 0], ["Ti", "2d", 0, 0.5, 0.5], ["F", "4i", 0.2783, 0, 0.4673], ["F", "8j", 0.0696, 0.2659, 0.7873]]}}, "values": {"formation_energy_eV_per_atom": -2.776, "energy_above_hull_meV_per_atom": 13, "cohesive_energy_eV_per_atom": 4.45, "band_gap_eV": 1.21, "gap_is_direct": false, "least_direct_gap_eV": 1.26, "density_g_per_cm3": 4.09, "volume_Å3_per_atom": 13.7, "magnetic_order": "antiferromagnetic", "kind_of_order_is_decided_in_this_method": true, "net_moment_μB_per_formula_unit": 0.0, "dimensions_of_bonding": 3, "is_polar": false, "nearest_neighbours_Å": {"Ti–F": 1.83, "Ag–F": 2.09}, "neighbours": {"Ag": "6 F (4 at 2.09 and 2 at 2.50 Å) [AgF₆ octahedron, uneven bonds, angles 84 to 96°]", "Ti": "6 F (2 at 1.83 and 4 at 1.89 Å) [TiF₆ octahedron]", "F1": "1 Ti at 1.83 Å and 1 Ag at 2.50 Å (Ti–F–Ag 124°)", "F2": "1 Ti at 1.89 Å and 1 Ag at 2.09 Å (Ti–F–Ag 146°)"}, "shortest_distances_of_other_pairs_Å": {"Ag–Ti": 3.81}, "lowest_mixture_of_other_formulas": [{"formula": "TiF4", "space_group": "P-42_1m", "share_of_atoms": 0.625, "formation_energy_eV_per_atom": -3.656, "structure_is_from": "our own calculations"}, {"formula": "AgF2", "space_group": "Pbca", "share_of_atoms": 0.375, "formation_energy_eV_per_atom": -1.343, "structure_is_from": "the Materials Project"}], "energy_above_that_mixture_meV_per_atom": 13}, "measured": ["Measured on TiAgF6 (P-1): volume 14.10 Å³/atom (diffraction)."], "notes_on_the_results": {"notes": ["DFT reaches this structure both by itself and after a learned potential has taken the relaxation's first steps. No distortion of lower symmetry was looked for, except any that an order of spins or orbitals brings, so the crystal may be unstable against one.", "Through its 6 F, Ag shares corners with 6 Ti. Through its 6 F, Ti shares corners with 6 Ag.", "Another structure of this formula, a measured one (COD 1509334) in space group P-1, lies 13 meV per atom below the crystal. That structure has a formation energy of −2.788 eV per atom and 13.2 Å³ per atom, and is listed with 8 atoms in its primitive cell. On its own mesh of k-points, that structure's gap is 0.7 eV in r²SCAN+rVV10 (a full calculation may find another magnetic order, and a gap that differs by about 1 eV)."]}, "run_times": {"relaxation_and_ground_state": ["The learned potential PET-MAD, first guess at the structure, which DFT may not use (8 atoms): 21 s on 4 vCPUs (AMD EPYC).", "r²SCAN+rVV10 single point, 8 runs (8 atoms): from 9 s (75 k-points, spin-polarised) to 15 s (196 k-points, spin-polarised, light settings) on 4 vCPUs (AMD EPYC), summing to 91 s.", "r²SCAN+rVV10 single point, 7 runs (spin-polarised): from 8 s (8 atoms, 384 k-points) to 12 s (16 atoms, 108 k-points, light settings) on 16 vCPUs, summing to 64 s.", "r²SCAN+rVV10 relaxation, 5 runs (spin-polarised): from 7 s (8 atoms, 175 k-points, 2 steps) to 19 s (8 atoms, 150 k-points, 11 steps) on 16 vCPUs (AMD EPYC), summing to 62 s.", "r²SCAN+rVV10 single point with band energies, 3 runs (16 atoms, 196 k-points, spin-polarised): from 11 s (bands at 15 k-points) to 19 s (bands at 75 k-points) on 16 vCPUs (AMD EPYC), summing to 46 s.", "Together these used 53 vCPU-minutes."]}}